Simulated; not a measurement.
{"material": "amorphous SiO₂/largely crystalline HfO₂ with an oxide layer of 50% Be and 50% Zr", "family": "dipole layers between amorphous silica and largely crystalline hafnia", "design": {"dopant": "Zr", "codopant": "Be", "share": 50}, "added_cations_1e14_per_cm2": {"Be": 3.63, "Zr": 3.63}, "method": "Learned potentials made this structure. NEP89 quenched the two films, and PET-MAD relaxed them, and then, with every mass set to 25 u, melted the middle of the stack at 5000 K, held it at 3200 K for 4.5 ps, cooled it to 1400 K in 9 ps and then to 100 K, and relaxed it. r²SCAN at 500 eV (PAW, Γ point, dipole correction) then relaxed it for up to 12 steps, towards 0.12 eV/Å. Atoms tagged 0 stayed where the potentials put them, and those tagged 2 moved as one body. The undoped stacks' and crystalline oxides' values were calculated beforehand in the DFT code, with the same PAW files. A threshold shift is the vacuum step of a blank, which is the same stack with a layer of HfO₂, less this stack's.", "check_against_measurements": "This method missed its check: for six elements, differences between mean shifts were 0.32 V off, where 0.25 was allowed and predicting no change gives 0.44. That supports a large change's direction, and not its size. The other quantities are unchecked. No measured shift was compared for Be. No measured shift was compared for Zr.", "limits": "There is no silicon channel, gate metal or fixed charge, and the layer was put at the interface by hand. The potentials have no explicit long-range electrostatics. PET-MAD's energies favour large dipoles more than r²SCAN's do, so it probably exaggerates differences between layers. The slab's free faces can set its gap. The melt's height is fixed by an assumed volume for each oxide, which the added thickness mostly repeats.", "note": "This is one small glass. Its step scatters from glass to glass by 0.6 to 1.2 V, depending on the layer, so only the mean of many is a prediction. A state's shares are as the DFT code divides it among the atoms, and another division would give other shares.", "zero_of_the_shifts": "The blank only adds HfO₂ to HfO₂, which should shift nothing, yet its vacuum step lies 0.26 ± 0.05 V from that of the stack with no layer, for an unknown cause. So the zero of these shifts is unsure by about that much, and those from the blank were mostly more negative than the measured ones.", "threshold_shift_of_all_cells_V": {"mean": 0.034, "standard_error": 0.067, "cells": 128, "mean_from_the_stack_with_no_layer": 0.299}, "r2SCAN": {"vacuum_step_hafnia_less_silica_eV": -2.051, "slab_gap_eV": 4.284, "highest_filled_state_shares": {"Si": 0.03, "O": 0.95, "Hf": 0.0, "Zr": 0.0, "Be": 0.02}, "lowest_empty_state_shares": {"Si": 0.0, "O": 0.45, "Hf": 0.54, "Zr": 0.0, "Be": 0.0}, "threshold_shift_V": 0.511, "largest_force_left_eV_per_angstrom": 0.08, "dopants": {"Be": {"effective_coordination_number": 3.2, "oxygen_bond_angstrom": 1.584, "share_of_its_oxygens_on_Si": 0.18, "share_of_its_oxygens_on_Hf": 0.82}, "Zr": {"effective_coordination_number": 4.66, "oxygen_bond_angstrom": 2.035, "share_of_its_oxygens_on_Si": 0.5, "share_of_its_oxygens_on_Hf": 0.38}}, "Si_O_Si_bridges": 41, "oxygens_on_one_Si": 14, "O_O_bonds": 0}, "structure_from_the_learned_potentials": {"cell_angstrom": [10.5, 10.5, 29.0], "elements": "Si O Si O O O O Si Si Si O Si Si O O O O O Si O O O Si Si O O Si O O Si Si O Si O O O O O Si O O Si O O O O O Si Si O O O O Si Si O O O O O O Si Si O O O O Si O Si O O O Hf Hf O Hf Hf O Hf Hf O O O O O O O O O Hf Hf Hf O O O O O O O Hf Hf Hf Hf O O O O Hf O O O Hf O O Hf O O O O O Hf O O O O O Hf O O O O Hf O Hf Hf Hf Hf O O O O O Hf O O Zr Be Be O O O O O Zr Zr O O O Zr O Be Be O", "tags": "11111001000011011001110101010110000100111000010100101100000111001011101122211121121121111122211112121112121211111212221211212212111211111211122111111111111111111111", "positions_angstrom": [[6.399, 6.964, 9.84], [0.45, 9.401, 12.278], [2.464, 6.251, 12.036], [4.738, 0.446, 14.454], [7.307, 0.423, 10.168], [4.228, 0.771, 6.238], [3.615, 0.023, 8.592], [10.258, 6.32, 10.369], [8.544, 1.323, 6.354], [1.654, 8.799, 6.858], [7.317, 7.693, 6.335], [6.32, 3.353, 6.39], [7.312, 3.567, 13.606], [7.474, 3.355, 9.924], [10.498, 6.438, 8.779], [6.615, 6.163, 11.2], [9.259, 5.106, 10.628], [3.289, 8.769, 6.689], [4.272, 9.977, 7.207], [6.71, 8.502, 10.178], [9.918, 2.563, 10.457], [10.361, 9.712, 15.052], [1.027, 1.058, 6.069], [5.962, 3.065, 9.453], [3.034, 5.487, 8.255], [5.242, 2.118, 10.574], [7.544, 6.204, 6.978], [9.577, 7.715, 10.752], [8.376, 9.32, 8.218], [0.227, 0.785, 15.194], [8.743, 3.614, 10.843], [3.107, 3.1, 7.364], [0.102, 6.146, 7.199], [7.594, 2.522, 5.805], [7.888, 10.376, 5.938], [8.346, 3.416, 12.399], [9.104, 5.886, 6.671], [1.35, 9.315, 8.4], [2.033, 2.554, 13.529], [9.792, 10.293, 10.082], [0.996, 6.082, 11.377], [2.081, 4.222, 7.899], [1.308, 1.248, 7.675], [0.946, 4.78, 6.892], [2.177, 1.953, 5.291], [1.382, 2.91, 12.071], [8.712, 1.345, 7.998], [7.011, 9.676, 11.203], [7.343, 9.203, 6.938], [6.665, 4.953, 6.397], [1.789, 3.257, 14.964], [1.139, 9.95, 5.811], [5.862, 9.908, 12.325], [4.065, 5.616, 9.485], [8.544, 0.18, 9.122], [5.803, 9.532, 7.33], [6.145, 2.661, 7.868], [0.892, 7.412, 6.55], [7.179, 6.339, 8.556], [3.625, 2.654, 13.272], [1.511, 3.661, 9.36], [1.042, 2.569, 10.491], [2.012, 0.276, 8.786], [4.918, 3.121, 5.553], [3.454, 5.561, 10.969], [10.025, 1.533, 5.709], [1.716, 1.113, 10.147], [9.734, 9.21, 11.301], [5.109, 4.414, 9.386], [3.613, 2.255, 6.064], [4.847, 7.011, 9.336], [8.337, 9.468, 12.108], [2.076, 9.662, 21.86], [9.082, 7.991, 22.99], [0.343, 5.554, 21.382], [0.324, 6.279, 19.303], [9.084, 2.655, 20.773], [0.366, 0.344, 18.619], [9.091, 4.565, 21.888], [8.738, 5.821, 15.75], [5.576, 7.826, 19.217], [7.332, 6.746, 23.118], [8.153, 4.001, 14.949], [5.605, 1.682, 18.988], [5.58, 1.599, 22.565], [1.997, 1.945, 18.819], [7.346, 8.924, 19.546], [3.685, 6.406, 19.316], [2.778, 4.596, 17.585], [7.124, 1.613, 16.809], [3.823, 0.264, 22.397], [7.324, 0.263, 22.409], [5.579, 8.0, 22.984], [3.938, 8.932, 19.704], [1.987, 7.414, 17.342], [0.241, 3.646, 17.261], [9.436, 1.724, 15.235], [3.834, 9.186, 23.7], [3.283, 0.09, 12.225], [9.082, 1.595, 22.581], [1.004, 5.55, 17.536], [2.205, 2.752, 16.9], [3.946, 0.366, 18.682], [3.842, 5.558, 21.381], [3.847, 3.663, 20.357], [2.081, 1.599, 22.562], [9.03, 9.917, 17.762], [2.071, 7.092, 21.184], [5.448, 1.864, 15.681], [3.743, 1.111, 20.593], [9.076, 1.872, 18.656], [5.57, 9.747, 18.03], [2.091, 2.68, 20.772], [5.593, 4.572, 21.877], [8.728, 7.342, 17.235], [0.321, 0.261, 22.408], [5.573, 7.091, 21.178], [3.832, 6.744, 23.121], [6.202, 4.759, 13.395], [0.328, 9.181, 23.709], [3.814, 1.45, 16.885], [7.227, 0.409, 18.609], [7.322, 9.184, 23.709], [0.901, 1.042, 16.665], [2.092, 4.569, 21.879], [0.333, 6.74, 23.127], [7.33, 3.632, 20.335], [7.347, 5.556, 21.38], [0.327, 3.653, 20.368], [2.762, 5.462, 13.43], [0.223, 8.941, 19.53], [5.581, 9.664, 21.848], [4.393, 5.309, 14.515], [2.148, 9.918, 18.353], [8.855, 2.829, 16.846], [9.02, 7.885, 19.213], [5.573, 2.669, 20.787], [2.078, 7.994, 22.989], [6.434, 2.211, 13.793], [7.486, 1.046, 20.561], [0.263, 1.074, 20.549], [9.085, 7.088, 21.182], [9.076, 9.658, 21.863], [2.15, 8.048, 19.291], [3.907, 6.389, 16.116], [8.014, 4.655, 17.387], [5.278, 9.01, 14.237], [7.033, 5.543, 18.202], [6.199, 6.128, 12.611], [3.262, 8.683, 14.959], [7.514, 6.288, 19.477], [6.769, 9.396, 15.44], [8.373, 7.342, 14.627], [5.667, 6.206, 17.892], [2.13, 9.449, 13.244], [4.818, 1.333, 12.374], [2.739, 7.812, 12.314], [5.368, 7.008, 13.637], [1.359, 1.029, 13.983], [8.645, 8.916, 15.82], [4.831, 3.72, 15.652], [4.062, 5.783, 17.725], [2.96, 7.612, 16.074], [0.136, 5.911, 15.812]]}, "structure_after_r2SCAN": {"cell_angstrom": [10.5, 10.5, 29.0], "elements": "Si O Si O O O O Si Si Si O Si Si O O O O O Si O O O Si Si O O Si O O Si Si O Si O O O O O Si O O Si O O O O O Si Si O O O O Si Si O O O O O O Si Si O O O O Si O Si O O O Hf Hf O Hf Hf O Hf Hf O O O O O O O O O Hf Hf Hf O O O O O O O Hf Hf Hf Hf O O O O Hf O O O Hf O O Hf O O O O O Hf O O O O O Hf O O O O Hf O Hf Hf Hf Hf O O O O O Hf O O Zr Be Be O O O O O Zr Zr O O O Zr O Be Be O", "tags": "11111001000011011001110101010110000100111000010100101100000111001011101122211121121121111122211112121112121211111212221211212212111211111211122111111111111111111111", "positions_angstrom": [[6.396, 7.004, 9.813], [0.443, 9.378, 12.239], [2.484, 6.332, 11.97], [4.733, 0.532, 14.363], [7.315, 0.462, 10.159], [4.228, 0.771, 6.238], [3.615, 0.023, 8.592], [10.252, 6.347, 10.361], [8.544, 1.323, 6.354], [1.654, 8.799, 6.858], [7.317, 7.693, 6.335], [6.32, 3.353, 6.39], [7.328, 3.627, 13.504], [7.496, 3.42, 9.832], [10.498, 6.438, 8.779], [6.642, 6.21, 11.167], [9.303, 5.101, 10.645], [3.289, 8.769, 6.689], [4.272, 9.977, 7.207], [6.692, 8.547, 10.158], [9.899, 2.537, 10.376], [10.474, 9.782, 14.932], [1.027, 1.058, 6.069], [5.977, 3.116, 9.419], [3.034, 5.487, 8.255], [5.264, 2.163, 10.522], [7.544, 6.204, 6.978], [9.512, 7.711, 10.745], [8.376, 9.32, 8.218], [0.26, 0.874, 15.029], [8.756, 3.616, 10.764], [3.107, 3.1, 7.364], [0.102, 6.146, 7.199], [7.594, 2.522, 5.805], [7.888, 10.376, 5.938], [8.324, 3.373, 12.297], [9.104, 5.886, 6.671], [1.35, 9.315, 8.4], [2.036, 2.65, 13.399], [9.795, 10.286, 10.068], [1.007, 6.168, 11.351], [2.081, 4.222, 7.899], [1.308, 1.248, 7.675], [0.946, 4.78, 6.892], [2.177, 1.953, 5.291], [1.348, 3.012, 11.976], [8.712, 1.345, 7.998], [7.013, 9.714, 11.178], [7.343, 9.203, 6.938], [6.665, 4.953, 6.397], [1.763, 3.377, 14.808], [1.139, 9.95, 5.811], [5.864, 9.966, 12.287], [4.077, 5.649, 9.459], [8.544, 0.18, 9.122], [5.803, 9.532, 7.33], [6.145, 2.661, 7.868], [0.892, 7.412, 6.55], [7.179, 6.339, 8.556], [3.626, 2.743, 13.15], [1.496, 3.675, 9.335], [1.017, 2.576, 10.429], [2.012, 0.276, 8.786], [4.918, 3.121, 5.553], [3.462, 5.579, 10.939], [10.025, 1.533, 5.709], [1.703, 1.12, 10.138], [9.713, 9.205, 11.281], [5.136, 4.467, 9.359], [3.613, 2.255, 6.064], [4.843, 7.053, 9.315], [8.33, 9.505, 12.097], [2.092, 9.831, 21.629], [9.098, 8.16, 22.76], [0.359, 5.723, 21.151], [0.325, 6.443, 19.093], [9.102, 2.821, 20.542], [0.368, 0.493, 18.418], [9.108, 4.734, 21.657], [8.783, 5.947, 15.516], [5.589, 7.984, 18.985], [7.349, 6.915, 22.887], [8.25, 4.07, 14.784], [5.607, 1.835, 18.751], [5.596, 1.768, 22.334], [2.01, 2.095, 18.624], [7.352, 9.072, 19.331], [3.693, 6.564, 19.095], [2.756, 4.757, 17.41], [7.156, 1.756, 16.628], [3.839, 0.432, 22.166], [7.34, 0.432, 22.178], [5.596, 8.168, 22.753], [3.949, 9.076, 19.491], [1.965, 7.551, 17.143], [0.245, 3.789, 17.065], [9.427, 1.75, 15.04], [3.851, 9.354, 23.47], [3.296, 0.148, 12.117], [9.099, 1.764, 22.35], [0.98, 5.685, 17.33], [2.234, 2.908, 16.72], [3.941, 0.5, 18.479], [3.859, 5.727, 21.15], [3.866, 3.831, 20.129], [2.098, 1.768, 22.332], [9.044, 10.041, 17.57], [2.087, 7.261, 20.953], [5.438, 1.962, 15.568], [3.761, 1.281, 20.373], [9.094, 2.011, 18.455], [5.572, 9.896, 17.809], [2.108, 2.849, 20.554], [5.609, 4.74, 21.646], [8.791, 7.464, 17.006], [0.338, 0.43, 22.177], [5.589, 7.26, 20.947], [3.848, 6.913, 22.89], [6.256, 4.859, 13.362], [0.344, 9.35, 23.478], [3.774, 1.548, 16.696], [7.242, 0.553, 18.39], [7.338, 9.353, 23.478], [0.906, 1.205, 16.494], [2.108, 4.738, 21.648], [0.349, 6.909, 22.896], [7.345, 3.798, 20.104], [7.364, 5.724, 21.149], [0.344, 3.824, 20.142], [2.764, 5.572, 13.383], [0.232, 9.103, 19.341], [5.598, 9.833, 21.618], [4.412, 5.414, 14.414], [2.15, 10.065, 18.146], [8.888, 2.954, 16.62], [9.038, 8.042, 18.98], [5.59, 2.828, 20.548], [2.095, 8.163, 22.758], [6.414, 2.307, 13.72], [7.481, 1.213, 20.336], [0.28, 1.246, 20.333], [9.101, 7.257, 20.952], [9.092, 9.827, 21.632], [2.145, 8.208, 19.07], [3.931, 6.532, 15.985], [8.035, 4.799, 17.159], [5.296, 9.1, 14.164], [7.067, 5.664, 17.997], [6.25, 6.222, 12.576], [3.268, 8.801, 14.849], [7.566, 6.442, 19.244], [6.811, 9.519, 15.323], [8.379, 7.467, 14.412], [5.686, 6.303, 17.724], [2.146, 9.506, 13.144], [4.809, 1.382, 12.293], [2.799, 7.892, 12.203], [5.397, 7.11, 13.56], [1.397, 1.121, 13.838], [8.696, 9.032, 15.605], [4.777, 3.812, 15.561], [4.075, 5.922, 17.558], [2.956, 7.725, 15.92], [0.175, 6.045, 15.572]]}, "run_times": ["melt and quench of 2 cells with the learned potential PET-MAD, 64 runs (164 atoms): 2,131 to 5,766 s each on 4 vCPUs (AMD EPYC, Intel Xeon).", "r²SCAN relaxation, 128 runs (164 atoms): 101 to 643 s each on 16 vCPUs (AMD EPYC, Intel Xeon).", "HSE06 single point, 4 runs (164 atoms): 531 to 794 s each on 16 vCPUs (AMD EPYC, Intel Xeon)."]}